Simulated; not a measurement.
{"formula": "Tl3Hg2PaSe6", "space_group": "C2/m", "property": "orbital make-up of the electronic states", "method": {"name": "r²SCAN+rVV10, with Löwdin's projections of the states", "program": "our DFT code", "known_error": "In our tests on 61 crystals, our DFT code and VASP agreed within 0.05 eV on a centre and 1 point on a share nine times in ten, but another choice of orbitals often changes a share by 10 to 60% of itself, and typically moves a centre by 0.1 eV, or by 0.3 for an early metal's d and 0.7 for a metal's p."}, "notes": ["Our DFT code projects the states on free atoms' orbitals, made orthogonal by Löwdin's method, and our own script averages over energy, so counts and shares are approximate.", "A shell's centre is the mean energy of the middle 80% of its filled states, over all its element's atoms, and its marks are the means around their 10% and 90% points. Its count includes its share of the bonds, so a formally empty shell has one too.", "Energies are from the valence-band top, and states are counted down to −12 eV, or −17 for Tl 6s, Tl 6p, Hg 5d, Pa 6d and Se 4p. A shell may have gaps between its marks, so its centre is a mean and needn't be a level. Weight in a distant band can pull a mark far out, and the centre too.", "In reality the 5f states of Pa are much changed by spin–orbit coupling and by correlation, which are left out, so their figures are only a rough guide.", "The shares of the highest filled and the lowest empty state are means over any states that are degenerate with them. Those within 0.3 eV can differ, since a flatter band nearby can outweigh that state.", "The rest of the states lies in shells that aren't named, such as most elements' outer s, or in no orbital, as between the atoms. At the lowest empty state it is so large that the named shells are a poor description. Most metals' empty p shells aren't projected on, so their neighbours' counts and shares take in part of that weight.", "The d shell of Pa is wide enough to take in part of the neighbours' states, so its weight in the filled states can be too high.", "These states are calculated without spin–orbit coupling, which would split Hg 5d, Se 4p and Tl 6p.", "The remaining notes are on the crystal's structure and ground state.", "Few compounds of Pa have been made, so a missing competing phase is likelier than usual.", "Without spin–orbit coupling, a narrow gap in r²SCAN+rVV10 of a compound of Sb, Te, Hg or Tl can be too wide as well as too narrow."], "structure": {"cell": {"a": 6.855, "b": 13.139, "c": 7.907, "beta": 103.01}, "sites": [["Tl", "2a", 0, 0, 0], ["Tl", "4g", 0, 0.322, 0], ["Hg", "4h", 0, 0.1569, 0.5], ["Pa", "2d", 0, 0.5, 0.5], ["Se", "4i", 0.308, 0, 0.7613], ["Se", "8j", 0.2516, 0.3481, 0.6932]], "relaxed_in": "r²SCAN+rVV10", "starting_structure": "a calculated one from the Alexandria database"}, "values": {"filled_shells": {"Tl 6s": {"electrons_per_atom": 1.9, "centre_eV": -4.44, "lower_mark_eV": -6.0, "upper_mark_eV": -0.8}, "Tl 6p": {"electrons_per_atom": 1.0, "centre_eV": null, "lower_mark_eV": null, "upper_mark_eV": -1.1}, "Hg 5d": {"electrons_per_atom": 9.9, "centre_eV": -6.67, "lower_mark_eV": -7.1, "upper_mark_eV": -6.0}, "Pa 6d": {"electrons_per_atom": 2.8, "centre_eV": null, "lower_mark_eV": null, "upper_mark_eV": -1.0}, "Pa 5f": {"electrons_per_atom": 1.7, "centre_eV": -1.1, "lower_mark_eV": -2.6, "upper_mark_eV": -0.3}, "Se 4p": {"electrons_per_atom": 4.5, "centre_eV": -2.08, "lower_mark_eV": -4.9, "upper_mark_eV": -0.7}}, "shares_within_0.3_eV_of_the_valence_band_top_percent": {"Se 4p": 57, "Tl 6s": 18, "Pa 5f": 15, "Pa 6d": 4, "Tl 6p": 2, "Hg 5d": 1, "the rest": 4}, "shares_within_0.3_eV_of_the_conduction_band_bottom_percent": {"Pa 5f": 37, "Tl 6p": 24, "Se 4p": 10, "Pa 6d": 2, "Hg 5d": 1, "the rest": 26}, "shares_of_the_highest_filled_state_percent": {"Se 4p": 48, "Pa 5f": 30, "Tl 6s": 19, "Tl 6p": 1, "the rest": 2}, "shares_of_the_lowest_empty_state_percent": {"Tl 6p": 37, "Se 4p": 14, "Pa 6d": 5, "Hg 5d": 1, "the rest": 43}}, "ground_state": {"method": "r²SCAN+rVV10", "program": "our DFT code", "energy_above_hull_meV_per_atom": 2, "magnetic_order": "none"}, "notes_on_the_results": {"notes": ["Part of Tl 6p lies far down, among the s bands, which pull its lower mark down to −12.5 eV, and can pull its centre too, which comes out at −4.28 eV, so neither is given as a value.", "Part of Pa 6d lies far down, among the s bands, which pull its lower mark down to −12.6 eV, and can pull its centre too, which comes out at −4.07 eV, so neither is given as a value."]}, "run_times": {"this_property": ["Our DFT code, r²SCAN+rVV10 single point with density of states (12 atoms, 100 k-points, 800-point k-mesh for the density of states): 76 s on 16 vCPUs (Intel Xeon)."]}}